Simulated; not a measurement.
{"material": "amorphous Sn₅₂Si₂₁W₂₀Ga₇ oxide", "family": "amorphous oxide semiconductors", "design": {"base": "Sn", "second": "W", "second_percent": 20, "third": "Si", "third_percent": 21, "fourth": "Ga", "fourth_percent": 7}, "nominal_atomic_percent": {"Ga": 2.21, "O": 68.4, "Si": 6.64, "Sn": 16.43, "W": 6.32}, "method": "One cell of this glass, which learned potentials quenched from the melt and DFT then relaxed. One cell's values scatter about the glass's. Springs kept the hot anions from pairing. So fast a quench leaves more disorder than a real glass has, and the composition may really crystallise or unmix. VASP then calculated the cells in r²SCAN+rVV10 at one k-point, without spin. A cell counts as relaxed if no force is over 0.15 eV/Å. A learned potential proposes how the ions follow a strain or a field, and directions in which it slides are pinned. That can leave one cell's modulus a fifth too high. The moduli are Voigt's averages, an upper bound. Neighbours are counted within 1.32 times the cation's usual distance to its three nearest anions, and their means are over the cations. The mean bond length averages each kind of bond's median. The formation energy is from the elements' crystals and molecules, whose runs had their own cutoff and k-meshes, with no correction. The electrons' responses are plain r²SCAN's. The spectrum is of independent electrons on a finer mesh, with the empty bands raised by HSE06's shift. Tauc's line is fitted where α is 30,000 to 200,000 per cm, and no gap is given where it ends well below the cells' lowest transitions. The index is at 633 nm, from ε∞ in a finite field, with that spectrum's dispersion.", "check_against_measurements": {"summary": "Against measurements on dense films and bulk glasses of oxides and oxynitrides, this method's mean error, and its root-mean-square error in a change, were: density 1% low and 5% (45 cases); Young's modulus 18% low and 21% (29 cases); index 1% high and 3% (34 cases); dielectric constant κ 3% low and 37% (76 cases); Tauc gap 13% low and 23% (31 cases, and 1 with no value). Over amorphous materials of all sorts, they were 1% high and 2% for 50 bond lengths, and 1% high and 13% for 53 coordination numbers. No formation energy or thermal conductivity was compared.", "properties": {"density": {"bar": "met", "least_change_taken_as_resolved": "12%"}, "Young's modulus": {"bar": "missed, with an error in a change of 21% (23% among films), against a bar of 11% and 64% for predicting no change", "least_change_taken_as_resolved": "26%"}, "refractive index": {"bar": "missed, with an error in a change of 4.1% among films, against a bar of 3.5% and 19% for predicting no change", "least_change_taken_as_resolved": "7%"}, "dielectric constant κ": {"bar": "missed, with an error in a change of 37% (45% among films), against a bar of 15% and 90% for predicting no change", "least_change_taken_as_resolved": "57%"}, "mean bond length": {"bar": "missed, with an error in a change of 2.7% among films, against a bar of 2% and 22% for predicting no change", "least_change_taken_as_resolved": "4%"}, "mean coordination number": {"bar": "missed, with an error in a change of 13% (15% among films), against a bar of 10% and 69% for predicting no change", "least_change_taken_as_resolved": "17%"}}}, "atoms_in_the_cell": {"Ga": 2, "O": 67, "Si": 7, "Sn": 16, "W": 6}, "density_g_per_cm3": 5.426, "youngs_modulus_gpa": 87.425, "mean_coordination": 5.097, "mean_bond_length_angstrom": 1.925, "formation_energy_ev_per_atom": -2.094, "static_dielectric_constant": 10.799, "refractive_index": 1.871, "tauc_gap_ev": 3.821, "bulk_modulus_gpa": 61.455, "shear_modulus_gpa": 34.613, "electronic_dielectric_constant": 3.375, "hse06_gap_between_levels_at_gamma_ev": 3.453, "failures": [], "structure_from_the_learned_potential": {"cubic_cell_side_angstrom": 11.1, "positions_angstrom": {"Ga": [[9.891, 10.223, 5.994], [8.036, 9.627, 8.114]], "O": [[9.275, 1.747, 9.602], [10.749, 0.449, 11.045], [2.428, 1.515, 0.632], [10.956, 5.566, 5.772], [6.845, 2.041, 8.057], [9.065, 2.528, 1.908], [2.343, 2.416, 3.92], [0.332, 9.592, 8.452], [0.35, 10.913, 5.364], [2.362, 6.683, 1.427], [6.778, 4.736, 8.473], [5.234, 2.174, 4.395], [0.713, 1.543, 8.565], [9.788, 4.422, 3.639], [0.468, 3.198, 2.185], [4.608, 3.724, 10.901], [5.986, 8.668, 2.28], [10.272, 1.951, 4.209], [3.548, 8.658, 8.608], [0.132, 7.422, 3.32], [9.261, 3.304, 6.979], [4.424, 8.167, 0.01], [9.012, 8.784, 6.624], [8.021, 5.582, 1.495], [7.218, 3.948, 4.876], [3.064, 2.288, 9.225], [7.441, 2.911, 10.776], [6.524, 6.106, 10.579], [6.946, 8.799, 4.643], [9.245, 4.794, 9.688], [9.184, 0.07, 7.398], [9.586, 7.311, 10.019], [10.854, 6.275, 1.118], [9.385, 10.502, 4.103], [11.088, 8.938, 0.731], [4.817, 3.595, 6.76], [3.041, 3.824, 1.741], [8.965, 10.044, 9.66], [6.259, 3.378, 2.357], [6.797, 0.38, 3.075], [8.576, 6.026, 7.122], [4.629, 4.513, 4.162], [1.336, 7.303, 9.966], [4.643, 10.717, 4.327], [1.931, 4.989, 3.619], [6.384, 10.485, 7.925], [4.717, 0.89, 6.926], [8.457, 10.634, 1.161], [8.801, 8.217, 2.131], [2.639, 4.965, 6.246], [7.165, 8.523, 10.941], [2.296, 2.16, 6.647], [1.563, 4.241, 10.651], [4.134, 5.845, 8.453], [0.377, 0.346, 2.622], [3.657, 7.411, 3.713], [8.553, 6.438, 4.546], [2.007, 9.344, 2.111], [7.141, 7.924, 8.139], [2.089, 9.934, 10.522], [1.487, 7.536, 7.242], [2.607, 10.929, 8.047], [5.263, 5.965, 1.612], [6.911, 0.628, 5.647], [0.611, 5.148, 8.428], [4.507, 8.618, 6.126], [5.892, 6.306, 6.159]], "Si": [[1.88, 3.55, 2.878], [6.004, 3.594, 3.91], [2.223, 1.429, 8.053], [6.328, 0.878, 7.153], [10.762, 0.399, 4.022], [10.162, 2.98, 2.963], [5.88, 0.657, 4.366]], "Sn": [[8.019, 6.388, 9.133], [3.384, 3.166, 5.411], [7.816, 9.793, 2.976], [10.457, 0.235, 8.975], [3.617, 5.697, 2.775], [8.285, 3.199, 8.703], [11.05, 5.721, 10.274], [9.144, 8.893, 0.182], [7.619, 7.463, 6.055], [1.248, 10.94, 0.967], [9.378, 6.283, 2.689], [9.002, 4.665, 5.606], [8.781, 1.383, 0.389], [4.921, 8.762, 4.208], [4.287, 10.076, 7.346], [6.566, 4.407, 0.723]], "W": [[5.323, 5.161, 7.435], [1.197, 5.83, 6.888], [2.93, 3.091, 10.901], [5.855, 7.601, 0.701], [1.835, 8.821, 9.138], [1.051, 7.818, 1.853]]}}, "structure_relaxed_by_dft": {"cubic_cell_side_angstrom": 11.051, "positions_angstrom": {"Ga": [[9.905, 10.132, 6.012], [8.007, 9.583, 8.084]], "O": [[9.262, 1.755, 9.572], [10.704, 0.44, 11.021], [2.455, 1.518, 0.624], [10.915, 5.599, 5.723], [6.82, 2.024, 8.048], [9.0, 2.472, 1.95], [2.354, 2.376, 3.861], [0.29, 9.549, 8.365], [0.403, 10.825, 5.353], [2.354, 6.641, 1.368], [6.737, 4.7, 8.455], [5.19, 2.185, 4.391], [0.723, 1.536, 8.556], [9.771, 4.396, 3.639], [0.455, 3.154, 2.144], [4.619, 3.732, 10.827], [5.929, 8.656, 2.279], [10.261, 1.941, 4.235], [3.578, 8.619, 8.605], [0.145, 7.4, 3.327], [9.249, 3.282, 6.95], [4.366, 8.128, 0.021], [8.989, 8.701, 6.611], [8.022, 5.521, 1.495], [7.19, 3.931, 4.867], [3.084, 2.259, 9.154], [7.418, 2.881, 10.742], [6.508, 6.094, 10.541], [6.886, 8.765, 4.637], [9.221, 4.769, 9.66], [9.134, 0.071, 7.362], [9.545, 7.284, 9.978], [10.826, 6.234, 1.134], [9.356, 10.442, 4.123], [11.044, 8.885, 0.764], [4.788, 3.542, 6.744], [3.025, 3.824, 1.697], [8.92, 10.009, 9.64], [6.212, 3.356, 2.343], [6.755, 0.387, 3.059], [8.546, 5.992, 7.099], [4.606, 4.525, 4.143], [1.318, 7.298, 9.908], [4.581, 10.691, 4.295], [1.902, 4.948, 3.595], [6.341, 10.433, 7.893], [4.672, 0.885, 6.902], [8.414, 10.584, 1.178], [8.723, 8.165, 2.131], [2.654, 4.957, 6.195], [7.113, 8.514, 10.881], [2.249, 2.159, 6.593], [1.56, 4.222, 10.565], [4.064, 5.781, 8.449], [0.363, 0.34, 2.613], [3.563, 7.41, 3.646], [8.498, 6.414, 4.522], [2.051, 9.336, 2.098], [7.082, 7.89, 8.106], [2.036, 9.913, 10.444], [1.53, 7.562, 7.187], [2.573, 10.845, 7.966], [5.257, 5.951, 1.619], [6.866, 0.635, 5.621], [0.608, 5.179, 8.359], [4.469, 8.568, 6.08], [5.845, 6.268, 6.151]], "Si": [[1.868, 3.516, 2.832], [5.975, 3.596, 3.894], [2.216, 1.409, 7.994], [6.288, 0.881, 7.129], [10.738, 0.385, 4.034], [10.123, 2.945, 2.969], [5.831, 0.669, 4.343]], "Sn": [[7.979, 6.36, 9.092], [3.365, 3.145, 5.365], [7.787, 9.757, 2.996], [10.413, 0.235, 8.942], [3.585, 5.67, 2.741], [8.264, 3.186, 8.668], [11.015, 5.707, 10.235], [9.103, 8.851, 0.199], [7.561, 7.423, 6.033], [1.274, 10.92, 0.97], [9.361, 6.254, 2.686], [8.974, 4.644, 5.582], [8.756, 1.367, 0.397], [4.854, 8.74, 4.164], [4.292, 10.01, 7.324], [6.553, 4.388, 0.719]], "W": [[5.269, 5.117, 7.425], [1.217, 5.85, 6.827], [2.945, 3.089, 10.818], [5.815, 7.588, 0.704], [1.825, 8.799, 9.043], [1.084, 7.802, 1.868]]}}, "run_times": ["melt and quench on the learned potential PET-MAD-S 1.6 (with VASP's single points, to correct its pressure), 6 runs (98 to 102 atoms): 1,973 to 8,838 s each on 16 vCPUs (AMD EPYC, Intel Xeon).", "r²SCAN+rVV10 relaxation in VASP, 6 runs (98 to 102 atoms): 1,362 to 4,791 s each on 16 vCPUs (AMD EPYC, Intel Xeon).", "r²SCAN response to a field in VASP, 4 runs (98 to 102 atoms): 1,587 to 4,410 s each on 16 vCPUs (AMD EPYC, Intel Xeon).", "r²SCAN+rVV10 force constants in VASP, 4 runs (98 to 102 atoms): 1,592 to 1,867 s each on 16 vCPUs (AMD EPYC).", "r²SCAN+rVV10 elastic constants in VASP, 6 runs (98 to 102 atoms): 2,028 to 4,379 s each on 16 vCPUs (AMD EPYC).", "HSE06 levels in VASP, 4 runs (98 to 102 atoms): 315 to 416 s each on 16 vCPUs (AMD EPYC).", "r²SCAN optical spectrum in VASP, 4 runs (98 to 102 atoms): 1,389 to 1,750 s each on 16 vCPUs (AMD EPYC, Intel Xeon)."]}